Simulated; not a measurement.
{"series": "on several surfaces: SiH₂Cl₂ binds at X–H and loses Cl as HCl", "what_changes": "the surface", "about": "These values are gathered from the members' own records, and the series may have further members that aren't given here. A pair of members is compared in the methods that have both. The methods disagree on it if two put it in opposite orders, each by more than any stated margin, and it's otherwise too close to tell if one is within that margin. Signs are counted likewise. A percentage is null where the mean size is within the margin. Agreement between methods doesn't show that they're right.", "quantities": [{"quantity": "the barrier from the lowest earlier minimum on the surface to the saddle, in eV", "methods_and_checks": [{"for": ["Si(100)-(2×1), with one OH and one H on each dimer, and every OH on the same side of the row"], "about": "Plane-wave PAW DFT on slabs in VASP 6.6.1, with no zero-point terms. A learned potential proposed the structures, r²SCAN+rVV10 converged them, and any other method is a single point on those. This sort of step missed our check against measurements. Against 4 measured apparent activation energies, of silanes with silica's OH and of water with Al–CH₃, with zero-point terms added, r²SCAN+rVV10 was off by 0.27 eV on average (31% of their mean size), and too low in 2. On the same structures the error was 0.26 eV (30%) in HSE06-D3(BJ), 0.28 eV (33%) in rev-vdW-DF2, 0.48 eV (56%) in RPBE. Of 5 differences over 0.3 eV between those cases, r²SCAN+rVV10 had the right sign in 3, and was off by 0.45 eV (55%) on average. One reference was measured in supercritical CO₂, and one is our slope through two measured rates. No barrier of a metal precursor, or on a nitride, was checked. As a rough test of energies, one molecule's ligand exchanges in r²SCAN+rVV10 released this share of a whole cycle's measured heat, which includes the film's condensation: 72% for Al₂O₃. These checks, and any counts of repeated searches, are from calculations in our DFT code, another code. On our DFT code's structures for 81 cases, VASP's barriers and energies differed from that code's by a mean 0.016 eV in r²SCAN+rVV10 (1.4% of their mean size), by 0.009 eV or less in HSE06-D3(BJ) and RPBE (under 1%), and by 0.031 eV in rev-vdW-DF2 (3%). In the 38 quickest of 64 cases that were repeated whole, r²SCAN+rVV10's values differed by a median 0.013 eV (1%). But three of those searches ended with another path or site, and had values up to fourfold, or 1.5 eV, apart. RPBE has no dispersion term, so can put a state that dispersion binds, as it does a large adsorbed molecule, far too high. The methods' agreement is therefore also counted without it. A value “on a cluster” is a hybrid's on the slab, corrected to the named method on a cluster that is cut from it, and so isn't independent of that hybrid's."}, {"for": ["amorphous InGaZnO₄ with 6.9 OH per nm²", "chlorinated α-Al₂O₃(0001), with 5.1 terminal Cl and 5.1 bridging OH per nm²", "hydroxylated bixbyite In₂O₃(111), with 3.4 bridging OH per nm²", "hydroxylated monoclinic ZrO₂(-111), with 2.3 terminal OH, 2.3 bridging OH and 2.3 H₂O per nm²", "hydroxylated α-Al₂O₃(0001), with 5.1 terminal OH and 5.1 bridging OH per nm²", "hydroxylated β-Ga₂O₃(010), with 5.8 terminal OH and 5.8 bridging OH per nm²"], "about": "Plane-wave PAW DFT on slabs in VASP 6.6.1, with no zero-point terms. A learned potential proposed the structures, r²SCAN+rVV10 converged them, and any other method is a single point on those. This sort of step missed our check against measurements. Against 4 measured apparent activation energies, of silanes with silica's OH and of water with Al–CH₃, with zero-point terms added, r²SCAN+rVV10 was off by 0.27 eV on average (31% of their mean size), and too low in 2. On the same structures the error was 0.26 eV (30%) in HSE06-D3(BJ), 0.28 eV (33%) in rev-vdW-DF2, 0.48 eV (56%) in RPBE. Of 5 differences over 0.3 eV between those cases, r²SCAN+rVV10 had the right sign in 3, and was off by 0.45 eV (55%) on average. One reference was measured in supercritical CO₂, and one is our slope through two measured rates. No barrier of a metal precursor, or on a nitride, was checked. As a rough test of energies, one molecule's ligand exchanges in r²SCAN+rVV10 released this share of a whole cycle's measured heat, which includes the film's condensation: 72% for Al₂O₃. These checks, and any counts of repeated searches, are from calculations in our DFT code, another code. On our DFT code's structures for 81 cases, VASP's barriers and energies differed from that code's by a mean 0.016 eV in r²SCAN+rVV10 (1.4% of their mean size), by 0.009 eV or less in HSE06-D3(BJ) and RPBE (under 1%), and by 0.031 eV in rev-vdW-DF2 (3%). In the 38 quickest of 64 cases that were repeated whole, r²SCAN+rVV10's values differed by a median 0.013 eV (1%). But three of those searches ended with another path or site, and had values up to fourfold, or 1.5 eV, apart. RPBE has no dispersion term, so can put a state that dispersion binds, as it does a large adsorbed molecule, far too high. The methods' agreement is therefore also counted without it."}], "members": [{"member": "Si(100)-(2×1), with one OH and one H on each dimer, and every OH on the same side of the row", "r²SCAN+rVV10": 0.45, "CCSD(T) on a cluster": 0.55, "HSE06-D3(BJ)": 0.48, "rev-vdW-DF2": 0.44, "RPBE": 0.71, "ωB97M-V on a cluster": 0.5}, {"member": "amorphous InGaZnO₄ with 6.9 OH per nm²", "note": "Its value was withheld."}, {"member": "chlorinated α-Al₂O₃(0001), with 5.1 terminal Cl and 5.1 bridging OH per nm²", "r²SCAN+rVV10": 2.1, "HSE06-D3(BJ)": 2.03, "rev-vdW-DF2": 1.95, "RPBE": 2.8}, {"member": "hydroxylated bixbyite In₂O₃(111), with 3.4 bridging OH per nm²", "note": "Only a part of the step has a saddle."}, {"member": "hydroxylated monoclinic ZrO₂(-111), with 2.3 terminal OH, 2.3 bridging OH and 2.3 H₂O per nm²", "note": "Its value was withheld."}, {"member": "hydroxylated α-Al₂O₃(0001), with 5.1 terminal OH and 5.1 bridging OH per nm²", "note": "Only a part of the step has a saddle."}, {"member": "hydroxylated β-Ga₂O₃(010), with 5.8 terminal OH and 5.8 bridging OH per nm²", "note": "Other bonds changed too, so its value isn't this step's."}], "agreement": {"margin": 0.03, "all methods but CCSD(T) on a cluster and RPBE and ωB97M-V on a cluster": {"on_each_member's_sign": {"agree": 2, "disagree": 0}, "on_each_pair's_order": {"agree": 1, "disagree": 0}}, "all methods": {"on_each_member's_sign": {"agree": 2, "disagree": 0}, "on_each_pair's_order": {"agree": 1, "disagree": 0}}, "HSE06-D3(BJ) against r²SCAN+rVV10": {"on_each_member's_sign": {"agree": 2, "disagree": 0}, "on_each_pair's_order": {"agree": 1, "disagree": 0}, "mean_difference": -0.02, "mean_absolute_difference_as_percent_of_the_mean_size": 3.9, "mean_absolute_difference_in_changes_between_members_as_percent_of_their_mean_size": 6.1}, "rev-vdW-DF2 against r²SCAN+rVV10": {"on_each_member's_sign": {"agree": 2, "disagree": 0}, "on_each_pair's_order": {"agree": 1, "disagree": 0}, "mean_difference": -0.08, "mean_absolute_difference_as_percent_of_the_mean_size": 6.3, "mean_absolute_difference_in_changes_between_members_as_percent_of_their_mean_size": 8.5}, "RPBE against r²SCAN+rVV10": {"on_each_member's_sign": {"agree": 2, "disagree": 0}, "on_each_pair's_order": {"agree": 1, "disagree": 0}, "mean_difference": 0.48, "mean_absolute_difference_as_percent_of_the_mean_size": 37.6, "mean_absolute_difference_in_changes_between_members_as_percent_of_their_mean_size": 26.7}}}, {"quantity": "the largest rise on the whole way from the reactants to the products, any desorption included, in eV", "methods_and_checks": [{"for": ["Si(100)-(2×1), with one OH and one H on each dimer, and every OH on the same side of the row"], "about": "Plane-wave PAW DFT on slabs in VASP 6.6.1, with no zero-point terms. A learned potential proposed the structures, r²SCAN+rVV10 converged them, and any other method is a single point on those. This sort of step missed our check against measurements. Against 4 measured apparent activation energies, of silanes with silica's OH and of water with Al–CH₃, with zero-point terms added, r²SCAN+rVV10 was off by 0.27 eV on average (31% of their mean size), and too low in 2. On the same structures the error was 0.26 eV (30%) in HSE06-D3(BJ), 0.28 eV (33%) in rev-vdW-DF2, 0.48 eV (56%) in RPBE. Of 5 differences over 0.3 eV between those cases, r²SCAN+rVV10 had the right sign in 3, and was off by 0.45 eV (55%) on average. One reference was measured in supercritical CO₂, and one is our slope through two measured rates. No barrier of a metal precursor, or on a nitride, was checked. As a rough test of energies, one molecule's ligand exchanges in r²SCAN+rVV10 released this share of a whole cycle's measured heat, which includes the film's condensation: 72% for Al₂O₃. These checks, and any counts of repeated searches, are from calculations in our DFT code, another code. On our DFT code's structures for 81 cases, VASP's barriers and energies differed from that code's by a mean 0.016 eV in r²SCAN+rVV10 (1.4% of their mean size), by 0.009 eV or less in HSE06-D3(BJ) and RPBE (under 1%), and by 0.031 eV in rev-vdW-DF2 (3%). In the 38 quickest of 64 cases that were repeated whole, r²SCAN+rVV10's values differed by a median 0.013 eV (1%). But three of those searches ended with another path or site, and had values up to fourfold, or 1.5 eV, apart. RPBE has no dispersion term, so can put a state that dispersion binds, as it does a large adsorbed molecule, far too high. The methods' agreement is therefore also counted without it. A value “on a cluster” is a hybrid's on the slab, corrected to the named method on a cluster that is cut from it, and so isn't independent of that hybrid's."}, {"for": ["amorphous InGaZnO₄ with 6.9 OH per nm²", "chlorinated α-Al₂O₃(0001), with 5.1 terminal Cl and 5.1 bridging OH per nm²", "hydroxylated bixbyite In₂O₃(111), with 3.4 bridging OH per nm²", "hydroxylated monoclinic ZrO₂(-111), with 2.3 terminal OH, 2.3 bridging OH and 2.3 H₂O per nm²", "hydroxylated α-Al₂O₃(0001), with 5.1 terminal OH and 5.1 bridging OH per nm²", "hydroxylated β-Ga₂O₃(010), with 5.8 terminal OH and 5.8 bridging OH per nm²"], "about": "Plane-wave PAW DFT on slabs in VASP 6.6.1, with no zero-point terms. A learned potential proposed the structures, r²SCAN+rVV10 converged them, and any other method is a single point on those. This sort of step missed our check against measurements. Against 4 measured apparent activation energies, of silanes with silica's OH and of water with Al–CH₃, with zero-point terms added, r²SCAN+rVV10 was off by 0.27 eV on average (31% of their mean size), and too low in 2. On the same structures the error was 0.26 eV (30%) in HSE06-D3(BJ), 0.28 eV (33%) in rev-vdW-DF2, 0.48 eV (56%) in RPBE. Of 5 differences over 0.3 eV between those cases, r²SCAN+rVV10 had the right sign in 3, and was off by 0.45 eV (55%) on average. One reference was measured in supercritical CO₂, and one is our slope through two measured rates. No barrier of a metal precursor, or on a nitride, was checked. As a rough test of energies, one molecule's ligand exchanges in r²SCAN+rVV10 released this share of a whole cycle's measured heat, which includes the film's condensation: 72% for Al₂O₃. These checks, and any counts of repeated searches, are from calculations in our DFT code, another code. On our DFT code's structures for 81 cases, VASP's barriers and energies differed from that code's by a mean 0.016 eV in r²SCAN+rVV10 (1.4% of their mean size), by 0.009 eV or less in HSE06-D3(BJ) and RPBE (under 1%), and by 0.031 eV in rev-vdW-DF2 (3%). In the 38 quickest of 64 cases that were repeated whole, r²SCAN+rVV10's values differed by a median 0.013 eV (1%). But three of those searches ended with another path or site, and had values up to fourfold, or 1.5 eV, apart. RPBE has no dispersion term, so can put a state that dispersion binds, as it does a large adsorbed molecule, far too high. The methods' agreement is therefore also counted without it."}], "members": [{"member": "Si(100)-(2×1), with one OH and one H on each dimer, and every OH on the same side of the row", "r²SCAN+rVV10": 0.45, "CCSD(T) on a cluster": 0.55, "HSE06-D3(BJ)": 0.48, "rev-vdW-DF2": 0.44, "RPBE": 0.91, "ωB97M-V on a cluster": 0.5}, {"member": "amorphous InGaZnO₄ with 6.9 OH per nm²", "note": "Its value was withheld."}, {"member": "chlorinated α-Al₂O₃(0001), with 5.1 terminal Cl and 5.1 bridging OH per nm²", "r²SCAN+rVV10": 2.1, "HSE06-D3(BJ)": 2.03, "rev-vdW-DF2": 1.95, "RPBE": 3.26}, {"member": "hydroxylated bixbyite In₂O₃(111), with 3.4 bridging OH per nm²", "note": "Its own record lists a doubt.", "r²SCAN+rVV10": 1.04, "HSE06-D3(BJ)": 1.08, "rev-vdW-DF2": 0.94, "RPBE": 0.74}, {"member": "hydroxylated monoclinic ZrO₂(-111), with 2.3 terminal OH, 2.3 bridging OH and 2.3 H₂O per nm²", "note": "Its value was withheld."}, {"member": "hydroxylated α-Al₂O₃(0001), with 5.1 terminal OH and 5.1 bridging OH per nm²", "note": "Its own record lists a doubt. One of its bonds parts where no saddle was located, so its value may be too low.", "r²SCAN+rVV10": 0.22, "HSE06-D3(BJ)": 0.2, "rev-vdW-DF2": 0.21, "RPBE": 0.81}, {"member": "hydroxylated β-Ga₂O₃(010), with 5.8 terminal OH and 5.8 bridging OH per nm²", "note": "Other bonds changed too, so its value isn't this step's."}], "agreement": {"margin": 0.03, "all methods but CCSD(T) on a cluster and RPBE and ωB97M-V on a cluster": {"on_each_member's_sign": {"agree": 4, "disagree": 0}, "on_each_pair's_order": {"agree": 6, "disagree": 0}}, "all methods": {"on_each_member's_sign": {"agree": 4, "disagree": 0}, "on_each_pair's_order": {"agree": 4, "disagree": 2}}, "HSE06-D3(BJ) against r²SCAN+rVV10": {"on_each_member's_sign": {"agree": 4, "disagree": 0}, "on_each_pair's_order": {"agree": 6, "disagree": 0}, "mean_difference": -0.005, "mean_absolute_difference_as_percent_of_the_mean_size": 4.2, "mean_absolute_difference_in_changes_between_members_as_percent_of_their_mean_size": 6.1}, "rev-vdW-DF2 against r²SCAN+rVV10": {"on_each_member's_sign": {"agree": 4, "disagree": 0}, "on_each_pair's_order": {"agree": 6, "disagree": 0}, "mean_difference": -0.0675, "mean_absolute_difference_as_percent_of_the_mean_size": 7.1, "mean_absolute_difference_in_changes_between_members_as_percent_of_their_mean_size": 8.2}, "RPBE against r²SCAN+rVV10": {"on_each_member's_sign": {"agree": 4, "disagree": 0}, "on_each_pair's_order": {"agree": 4, "disagree": 2}, "mean_difference": 0.477, "mean_absolute_difference_as_percent_of_the_mean_size": 65.9, "mean_absolute_difference_in_changes_between_members_as_percent_of_their_mean_size": 72.4}}}, {"quantity": "the saddle's energy from the gas, in eV", "methods_and_checks": [{"for": ["Si(100)-(2×1), with one OH and one H on each dimer, and every OH on the same side of the row"], "about": "Plane-wave PAW DFT on slabs in VASP 6.6.1, with no zero-point terms. A learned potential proposed the structures, r²SCAN+rVV10 converged them, and any other method is a single point on those. This sort of step missed our check against measurements. Against 4 measured apparent activation energies, of silanes with silica's OH and of water with Al–CH₃, with zero-point terms added, r²SCAN+rVV10 was off by 0.27 eV on average (31% of their mean size), and too low in 2. On the same structures the error was 0.26 eV (30%) in HSE06-D3(BJ), 0.28 eV (33%) in rev-vdW-DF2, 0.48 eV (56%) in RPBE. Of 5 differences over 0.3 eV between those cases, r²SCAN+rVV10 had the right sign in 3, and was off by 0.45 eV (55%) on average. One reference was measured in supercritical CO₂, and one is our slope through two measured rates. No barrier of a metal precursor, or on a nitride, was checked. As a rough test of energies, one molecule's ligand exchanges in r²SCAN+rVV10 released this share of a whole cycle's measured heat, which includes the film's condensation: 72% for Al₂O₃. These checks, and any counts of repeated searches, are from calculations in our DFT code, another code. On our DFT code's structures for 81 cases, VASP's barriers and energies differed from that code's by a mean 0.016 eV in r²SCAN+rVV10 (1.4% of their mean size), by 0.009 eV or less in HSE06-D3(BJ) and RPBE (under 1%), and by 0.031 eV in rev-vdW-DF2 (3%). In the 38 quickest of 64 cases that were repeated whole, r²SCAN+rVV10's values differed by a median 0.013 eV (1%). But three of those searches ended with another path or site, and had values up to fourfold, or 1.5 eV, apart. RPBE has no dispersion term, so can put a state that dispersion binds, as it does a large adsorbed molecule, far too high. The methods' agreement is therefore also counted without it. A value “on a cluster” is a hybrid's on the slab, corrected to the named method on a cluster that is cut from it, and so isn't independent of that hybrid's."}, {"for": ["amorphous InGaZnO₄ with 6.9 OH per nm²", "chlorinated α-Al₂O₃(0001), with 5.1 terminal Cl and 5.1 bridging OH per nm²", "hydroxylated bixbyite In₂O₃(111), with 3.4 bridging OH per nm²", "hydroxylated monoclinic ZrO₂(-111), with 2.3 terminal OH, 2.3 bridging OH and 2.3 H₂O per nm²", "hydroxylated α-Al₂O₃(0001), with 5.1 terminal OH and 5.1 bridging OH per nm²", "hydroxylated β-Ga₂O₃(010), with 5.8 terminal OH and 5.8 bridging OH per nm²"], "about": "Plane-wave PAW DFT on slabs in VASP 6.6.1, with no zero-point terms. A learned potential proposed the structures, r²SCAN+rVV10 converged them, and any other method is a single point on those. This sort of step missed our check against measurements. Against 4 measured apparent activation energies, of silanes with silica's OH and of water with Al–CH₃, with zero-point terms added, r²SCAN+rVV10 was off by 0.27 eV on average (31% of their mean size), and too low in 2. On the same structures the error was 0.26 eV (30%) in HSE06-D3(BJ), 0.28 eV (33%) in rev-vdW-DF2, 0.48 eV (56%) in RPBE. Of 5 differences over 0.3 eV between those cases, r²SCAN+rVV10 had the right sign in 3, and was off by 0.45 eV (55%) on average. One reference was measured in supercritical CO₂, and one is our slope through two measured rates. No barrier of a metal precursor, or on a nitride, was checked. As a rough test of energies, one molecule's ligand exchanges in r²SCAN+rVV10 released this share of a whole cycle's measured heat, which includes the film's condensation: 72% for Al₂O₃. These checks, and any counts of repeated searches, are from calculations in our DFT code, another code. On our DFT code's structures for 81 cases, VASP's barriers and energies differed from that code's by a mean 0.016 eV in r²SCAN+rVV10 (1.4% of their mean size), by 0.009 eV or less in HSE06-D3(BJ) and RPBE (under 1%), and by 0.031 eV in rev-vdW-DF2 (3%). In the 38 quickest of 64 cases that were repeated whole, r²SCAN+rVV10's values differed by a median 0.013 eV (1%). But three of those searches ended with another path or site, and had values up to fourfold, or 1.5 eV, apart. RPBE has no dispersion term, so can put a state that dispersion binds, as it does a large adsorbed molecule, far too high. The methods' agreement is therefore also counted without it."}], "members": [{"member": "Si(100)-(2×1), with one OH and one H on each dimer, and every OH on the same side of the row", "r²SCAN+rVV10": -0.03, "CCSD(T) on a cluster": 0.01, "HSE06-D3(BJ)": -0.08, "rev-vdW-DF2": -0.05, "RPBE": 0.91, "ωB97M-V on a cluster": -0.07}, {"member": "amorphous InGaZnO₄ with 6.9 OH per nm²", "note": "Its own record lists a doubt. It lies at whichever site of one amorphous patch its own search chose, so a difference from another member can be that of their sites.", "r²SCAN+rVV10": -0.38, "HSE06-D3(BJ)": -0.45, "rev-vdW-DF2": -0.34, "RPBE": 0.32}, {"member": "chlorinated α-Al₂O₃(0001), with 5.1 terminal Cl and 5.1 bridging OH per nm²", "r²SCAN+rVV10": 1.85, "HSE06-D3(BJ)": 1.69, "rev-vdW-DF2": 1.72, "RPBE": 3.26}, {"member": "hydroxylated bixbyite In₂O₃(111), with 3.4 bridging OH per nm²", "note": "Only a part of the step has a saddle."}, {"member": "hydroxylated monoclinic ZrO₂(-111), with 2.3 terminal OH, 2.3 bridging OH and 2.3 H₂O per nm²", "note": "Its own record lists a doubt. Its barrier is out of a deeper well, in which a ligand has passed to the surface.", "r²SCAN+rVV10": -0.53, "HSE06-D3(BJ)": -0.64, "rev-vdW-DF2": -0.37, "RPBE": 0.66}, {"member": "hydroxylated α-Al₂O₃(0001), with 5.1 terminal OH and 5.1 bridging OH per nm²", "note": "Only a part of the step has a saddle."}, {"member": "hydroxylated β-Ga₂O₃(010), with 5.8 terminal OH and 5.8 bridging OH per nm²", "note": "Its own record lists a doubt. Its barrier is out of a deeper well, in which a ligand has passed to the surface.", "r²SCAN+rVV10": -0.19, "HSE06-D3(BJ)": -0.23, "rev-vdW-DF2": -0.1, "RPBE": 0.71}], "agreement": {"margin": 0.03, "all methods but CCSD(T) on a cluster and RPBE and ωB97M-V on a cluster": {"on_each_member's_sign": {"agree": 4, "disagree": 0, "too_close_to_tell": 1}, "on_each_pair's_order": {"agree": 9, "disagree": 0, "too_close_to_tell": 1}}, "all methods": {"on_each_member's_sign": {"agree": 1, "disagree": 4}, "on_each_pair's_order": {"agree": 9, "disagree": 1}}, "HSE06-D3(BJ) against r²SCAN+rVV10": {"on_each_member's_sign": {"agree": 4, "disagree": 0, "too_close_to_tell": 1}, "on_each_pair's_order": {"agree": 10, "disagree": 0}, "mean_difference": -0.086, "mean_absolute_difference_as_percent_of_the_mean_size": 14.4, "mean_absolute_difference_in_changes_between_members_as_percent_of_their_mean_size": 5.9}, "rev-vdW-DF2 against r²SCAN+rVV10": {"on_each_member's_sign": {"agree": 4, "disagree": 0, "too_close_to_tell": 1}, "on_each_pair's_order": {"agree": 9, "disagree": 0, "too_close_to_tell": 1}, "mean_difference": 0.028, "mean_absolute_difference_as_percent_of_the_mean_size": 14.8, "mean_absolute_difference_in_changes_between_members_as_percent_of_their_mean_size": 13.5}, "RPBE against r²SCAN+rVV10": {"on_each_member's_sign": {"agree": 1, "disagree": 3, "too_close_to_tell": 1}, "on_each_pair's_order": {"agree": 9, "disagree": 1}, "mean_difference": 1.03, "mean_absolute_difference_as_percent_of_the_mean_size": 172.5, "mean_absolute_difference_in_changes_between_members_as_percent_of_their_mean_size": 33.5}}}, {"quantity": "the adsorption energy, in eV", "methods_and_checks": [{"for": ["Si(100)-(2×1), with one OH and one H on each dimer, and every OH on the same side of the row"], "about": "Plane-wave PAW DFT on slabs in VASP 6.6.1, with no zero-point terms. A learned potential proposed the structures, r²SCAN+rVV10 converged them, and any other method is a single point on those. This sort of step missed our check against measurements. Against 4 measured apparent activation energies, of silanes with silica's OH and of water with Al–CH₃, with zero-point terms added, r²SCAN+rVV10 was off by 0.27 eV on average (31% of their mean size), and too low in 2. On the same structures the error was 0.26 eV (30%) in HSE06-D3(BJ), 0.28 eV (33%) in rev-vdW-DF2, 0.48 eV (56%) in RPBE. Of 5 differences over 0.3 eV between those cases, r²SCAN+rVV10 had the right sign in 3, and was off by 0.45 eV (55%) on average. One reference was measured in supercritical CO₂, and one is our slope through two measured rates. No barrier of a metal precursor, or on a nitride, was checked. As a rough test of energies, one molecule's ligand exchanges in r²SCAN+rVV10 released this share of a whole cycle's measured heat, which includes the film's condensation: 72% for Al₂O₃. These checks, and any counts of repeated searches, are from calculations in our DFT code, another code. On our DFT code's structures for 81 cases, VASP's barriers and energies differed from that code's by a mean 0.016 eV in r²SCAN+rVV10 (1.4% of their mean size), by 0.009 eV or less in HSE06-D3(BJ) and RPBE (under 1%), and by 0.031 eV in rev-vdW-DF2 (3%). In the 38 quickest of 64 cases that were repeated whole, r²SCAN+rVV10's values differed by a median 0.013 eV (1%). But three of those searches ended with another path or site, and had values up to fourfold, or 1.5 eV, apart. RPBE has no dispersion term, so can put a state that dispersion binds, as it does a large adsorbed molecule, far too high. The methods' agreement is therefore also counted without it. A value “on a cluster” is a hybrid's on the slab, corrected to the named method on a cluster that is cut from it, and so isn't independent of that hybrid's."}, {"for": ["amorphous InGaZnO₄ with 6.9 OH per nm²", "chlorinated α-Al₂O₃(0001), with 5.1 terminal Cl and 5.1 bridging OH per nm²", "hydroxylated bixbyite In₂O₃(111), with 3.4 bridging OH per nm²", "hydroxylated monoclinic ZrO₂(-111), with 2.3 terminal OH, 2.3 bridging OH and 2.3 H₂O per nm²", "hydroxylated α-Al₂O₃(0001), with 5.1 terminal OH and 5.1 bridging OH per nm²", "hydroxylated β-Ga₂O₃(010), with 5.8 terminal OH and 5.8 bridging OH per nm²"], "about": "Plane-wave PAW DFT on slabs in VASP 6.6.1, with no zero-point terms. A learned potential proposed the structures, r²SCAN+rVV10 converged them, and any other method is a single point on those. This sort of step missed our check against measurements. Against 4 measured apparent activation energies, of silanes with silica's OH and of water with Al–CH₃, with zero-point terms added, r²SCAN+rVV10 was off by 0.27 eV on average (31% of their mean size), and too low in 2. On the same structures the error was 0.26 eV (30%) in HSE06-D3(BJ), 0.28 eV (33%) in rev-vdW-DF2, 0.48 eV (56%) in RPBE. Of 5 differences over 0.3 eV between those cases, r²SCAN+rVV10 had the right sign in 3, and was off by 0.45 eV (55%) on average. One reference was measured in supercritical CO₂, and one is our slope through two measured rates. No barrier of a metal precursor, or on a nitride, was checked. As a rough test of energies, one molecule's ligand exchanges in r²SCAN+rVV10 released this share of a whole cycle's measured heat, which includes the film's condensation: 72% for Al₂O₃. These checks, and any counts of repeated searches, are from calculations in our DFT code, another code. On our DFT code's structures for 81 cases, VASP's barriers and energies differed from that code's by a mean 0.016 eV in r²SCAN+rVV10 (1.4% of their mean size), by 0.009 eV or less in HSE06-D3(BJ) and RPBE (under 1%), and by 0.031 eV in rev-vdW-DF2 (3%). In the 38 quickest of 64 cases that were repeated whole, r²SCAN+rVV10's values differed by a median 0.013 eV (1%). But three of those searches ended with another path or site, and had values up to fourfold, or 1.5 eV, apart. RPBE has no dispersion term, so can put a state that dispersion binds, as it does a large adsorbed molecule, far too high. The methods' agreement is therefore also counted without it."}], "members": [{"member": "Si(100)-(2×1), with one OH and one H on each dimer, and every OH on the same side of the row", "r²SCAN+rVV10": -0.48, "CCSD(T) on a cluster": -0.54, "HSE06-D3(BJ)": -0.56, "rev-vdW-DF2": -0.49, "RPBE": 0.19, "ωB97M-V on a cluster": -0.56}, {"member": "amorphous InGaZnO₄ with 6.9 OH per nm²", "note": "Its own record lists a doubt. It lies at whichever site of one amorphous patch its own search chose, so a difference from another member can be that of their sites.", "r²SCAN+rVV10": -1.11, "HSE06-D3(BJ)": -1.13, "rev-vdW-DF2": -0.93, "RPBE": 0.27}, {"member": "chlorinated α-Al₂O₃(0001), with 5.1 terminal Cl and 5.1 bridging OH per nm²", "r²SCAN+rVV10": -0.25, "HSE06-D3(BJ)": -0.35, "rev-vdW-DF2": -0.23, "RPBE": 0.46}, {"member": "hydroxylated bixbyite In₂O₃(111), with 3.4 bridging OH per nm²", "note": "Its own record lists a doubt. In its adsorbed state a bond of the surface's own has already changed.", "r²SCAN+rVV10": -1.68, "HSE06-D3(BJ)": -1.84, "rev-vdW-DF2": -1.42, "RPBE": -0.35}, {"member": "hydroxylated monoclinic ZrO₂(-111), with 2.3 terminal OH, 2.3 bridging OH and 2.3 H₂O per nm²", "note": "Its value was withheld."}, {"member": "hydroxylated α-Al₂O₃(0001), with 5.1 terminal OH and 5.1 bridging OH per nm²", "note": "Its own record lists a doubt.", "r²SCAN+rVV10": -0.57, "HSE06-D3(BJ)": -0.63, "rev-vdW-DF2": -0.47, "RPBE": 0.63}, {"member": "hydroxylated β-Ga₂O₃(010), with 5.8 terminal OH and 5.8 bridging OH per nm²", "note": "Its own record lists a doubt. In its adsorbed state a bond of the surface's own has already changed. Its barrier is out of a deeper well, in which a ligand has passed to the surface.", "r²SCAN+rVV10": -1.05, "HSE06-D3(BJ)": -1.06, "rev-vdW-DF2": -0.79, "RPBE": 0.82}], "agreement": {"margin": 0.03, "all methods but CCSD(T) on a cluster and RPBE and ωB97M-V on a cluster": {"on_each_member's_sign": {"agree": 6, "disagree": 0}, "on_each_pair's_order": {"agree": 14, "disagree": 0, "too_close_to_tell": 1}}, "all methods": {"on_each_member's_sign": {"agree": 1, "disagree": 5}, "on_each_pair's_order": {"agree": 9, "disagree": 6}}, "HSE06-D3(BJ) against r²SCAN+rVV10": {"on_each_member's_sign": {"agree": 6, "disagree": 0}, "on_each_pair's_order": {"agree": 15, "disagree": 0}, "mean_difference": -0.0717, "mean_absolute_difference_as_percent_of_the_mean_size": 8.4, "mean_absolute_difference_in_changes_between_members_as_percent_of_their_mean_size": 10.6}, "rev-vdW-DF2 against r²SCAN+rVV10": {"on_each_member's_sign": {"agree": 6, "disagree": 0}, "on_each_pair's_order": {"agree": 14, "disagree": 0, "too_close_to_tell": 1}, "mean_difference": 0.135, "mean_absolute_difference_as_percent_of_the_mean_size": 16.1, "mean_absolute_difference_in_changes_between_members_as_percent_of_their_mean_size": 22.6}, "RPBE against r²SCAN+rVV10": {"on_each_member's_sign": {"agree": 1, "disagree": 5}, "on_each_pair's_order": {"agree": 9, "disagree": 6}, "mean_difference": 1.19, "mean_absolute_difference_as_percent_of_the_mean_size": 139.3, "mean_absolute_difference_in_changes_between_members_as_percent_of_their_mean_size": 85.5}}}, {"quantity": "the reaction energy, in eV", "methods_and_checks": [{"for": ["Si(100)-(2×1), with one OH and one H on each dimer, and every OH on the same side of the row"], "about": "Plane-wave PAW DFT on slabs in VASP 6.6.1, with no zero-point terms. A learned potential proposed the structures, r²SCAN+rVV10 converged them, and any other method is a single point on those. This sort of step missed our check against measurements. Against 4 measured apparent activation energies, of silanes with silica's OH and of water with Al–CH₃, with zero-point terms added, r²SCAN+rVV10 was off by 0.27 eV on average (31% of their mean size), and too low in 2. On the same structures the error was 0.26 eV (30%) in HSE06-D3(BJ), 0.28 eV (33%) in rev-vdW-DF2, 0.48 eV (56%) in RPBE. Of 5 differences over 0.3 eV between those cases, r²SCAN+rVV10 had the right sign in 3, and was off by 0.45 eV (55%) on average. One reference was measured in supercritical CO₂, and one is our slope through two measured rates. No barrier of a metal precursor, or on a nitride, was checked. As a rough test of energies, one molecule's ligand exchanges in r²SCAN+rVV10 released this share of a whole cycle's measured heat, which includes the film's condensation: 72% for Al₂O₃. These checks, and any counts of repeated searches, are from calculations in our DFT code, another code. On our DFT code's structures for 81 cases, VASP's barriers and energies differed from that code's by a mean 0.016 eV in r²SCAN+rVV10 (1.4% of their mean size), by 0.009 eV or less in HSE06-D3(BJ) and RPBE (under 1%), and by 0.031 eV in rev-vdW-DF2 (3%). In the 38 quickest of 64 cases that were repeated whole, r²SCAN+rVV10's values differed by a median 0.013 eV (1%). But three of those searches ended with another path or site, and had values up to fourfold, or 1.5 eV, apart. RPBE has no dispersion term, so can put a state that dispersion binds, as it does a large adsorbed molecule, far too high. The methods' agreement is therefore also counted without it. A value “on a cluster” is a hybrid's on the slab, corrected to the named method on a cluster that is cut from it, and so isn't independent of that hybrid's."}, {"for": ["amorphous InGaZnO₄ with 6.9 OH per nm²", "chlorinated α-Al₂O₃(0001), with 5.1 terminal Cl and 5.1 bridging OH per nm²", "hydroxylated bixbyite In₂O₃(111), with 3.4 bridging OH per nm²", "hydroxylated monoclinic ZrO₂(-111), with 2.3 terminal OH, 2.3 bridging OH and 2.3 H₂O per nm²", "hydroxylated α-Al₂O₃(0001), with 5.1 terminal OH and 5.1 bridging OH per nm²", "hydroxylated β-Ga₂O₃(010), with 5.8 terminal OH and 5.8 bridging OH per nm²"], "about": "Plane-wave PAW DFT on slabs in VASP 6.6.1, with no zero-point terms. A learned potential proposed the structures, r²SCAN+rVV10 converged them, and any other method is a single point on those. This sort of step missed our check against measurements. Against 4 measured apparent activation energies, of silanes with silica's OH and of water with Al–CH₃, with zero-point terms added, r²SCAN+rVV10 was off by 0.27 eV on average (31% of their mean size), and too low in 2. On the same structures the error was 0.26 eV (30%) in HSE06-D3(BJ), 0.28 eV (33%) in rev-vdW-DF2, 0.48 eV (56%) in RPBE. Of 5 differences over 0.3 eV between those cases, r²SCAN+rVV10 had the right sign in 3, and was off by 0.45 eV (55%) on average. One reference was measured in supercritical CO₂, and one is our slope through two measured rates. No barrier of a metal precursor, or on a nitride, was checked. As a rough test of energies, one molecule's ligand exchanges in r²SCAN+rVV10 released this share of a whole cycle's measured heat, which includes the film's condensation: 72% for Al₂O₃. These checks, and any counts of repeated searches, are from calculations in our DFT code, another code. On our DFT code's structures for 81 cases, VASP's barriers and energies differed from that code's by a mean 0.016 eV in r²SCAN+rVV10 (1.4% of their mean size), by 0.009 eV or less in HSE06-D3(BJ) and RPBE (under 1%), and by 0.031 eV in rev-vdW-DF2 (3%). In the 38 quickest of 64 cases that were repeated whole, r²SCAN+rVV10's values differed by a median 0.013 eV (1%). But three of those searches ended with another path or site, and had values up to fourfold, or 1.5 eV, apart. RPBE has no dispersion term, so can put a state that dispersion binds, as it does a large adsorbed molecule, far too high. The methods' agreement is therefore also counted without it."}], "members": [{"member": "Si(100)-(2×1), with one OH and one H on each dimer, and every OH on the same side of the row", "r²SCAN+rVV10": -0.38, "CCSD(T) on a cluster": -0.54, "HSE06-D3(BJ)": -0.43, "rev-vdW-DF2": -0.37, "RPBE": 0.0, "ωB97M-V on a cluster": -0.49}, {"member": "amorphous InGaZnO₄ with 6.9 OH per nm²", "note": "Its own record lists a doubt. In RPBE another of its products lies lower. It lies at whichever site of one amorphous patch its own search chose, so a difference from another member can be that of their sites.", "r²SCAN+rVV10": -0.66, "HSE06-D3(BJ)": -0.7, "rev-vdW-DF2": -0.58, "RPBE": -0.05}, {"member": "chlorinated α-Al₂O₃(0001), with 5.1 terminal Cl and 5.1 bridging OH per nm²", "r²SCAN+rVV10": 0.9, "HSE06-D3(BJ)": 0.67, "rev-vdW-DF2": 0.76, "RPBE": 2.04}, {"member": "hydroxylated bixbyite In₂O₃(111), with 3.4 bridging OH per nm²", "note": "Its own record lists a doubt.", "r²SCAN+rVV10": -0.7, "HSE06-D3(BJ)": -0.79, "rev-vdW-DF2": -0.59, "RPBE": -0.09}, {"member": "hydroxylated monoclinic ZrO₂(-111), with 2.3 terminal OH, 2.3 bridging OH and 2.3 H₂O per nm²", "note": "Its own record lists a doubt. Its barrier is out of a deeper well, in which a ligand has passed to the surface.", "r²SCAN+rVV10": -0.63, "HSE06-D3(BJ)": -0.74, "rev-vdW-DF2": -0.53, "RPBE": 0.1}, {"member": "hydroxylated α-Al₂O₃(0001), with 5.1 terminal OH and 5.1 bridging OH per nm²", "note": "Its own record lists a doubt.", "r²SCAN+rVV10": -0.59, "HSE06-D3(BJ)": -0.65, "rev-vdW-DF2": -0.53, "RPBE": -0.07}, {"member": "hydroxylated β-Ga₂O₃(010), with 5.8 terminal OH and 5.8 bridging OH per nm²", "note": "Its own record lists a doubt. Its barrier is out of a deeper well, in which a ligand has passed to the surface.", "r²SCAN+rVV10": -0.55, "HSE06-D3(BJ)": -0.55, "rev-vdW-DF2": -0.43, "RPBE": 0.18}], "agreement": {"margin": 0.03, "all methods but CCSD(T) on a cluster and RPBE and ωB97M-V on a cluster": {"on_each_member's_sign": {"agree": 7, "disagree": 0}, "on_each_pair's_order": {"agree": 18, "disagree": 1, "too_close_to_tell": 2}}, "all methods": {"on_each_member's_sign": {"agree": 4, "disagree": 2, "too_close_to_tell": 1}, "on_each_pair's_order": {"agree": 14, "disagree": 4, "too_close_to_tell": 3}}, "HSE06-D3(BJ) against r²SCAN+rVV10": {"on_each_member's_sign": {"agree": 7, "disagree": 0}, "on_each_pair's_order": {"agree": 20, "disagree": 0, "too_close_to_tell": 1}, "mean_difference": -0.0829, "mean_absolute_difference_as_percent_of_the_mean_size": 13.2, "mean_absolute_difference_in_changes_between_members_as_percent_of_their_mean_size": 16.0}, "rev-vdW-DF2 against r²SCAN+rVV10": {"on_each_member's_sign": {"agree": 7, "disagree": 0}, "on_each_pair's_order": {"agree": 18, "disagree": 0, "too_close_to_tell": 3}, "mean_difference": 0.0486, "mean_absolute_difference_as_percent_of_the_mean_size": 14.1, "mean_absolute_difference_in_changes_between_members_as_percent_of_their_mean_size": 18.8}, "RPBE against r²SCAN+rVV10": {"on_each_member's_sign": {"agree": 4, "disagree": 2, "too_close_to_tell": 1}, "on_each_pair's_order": {"agree": 15, "disagree": 3, "too_close_to_tell": 3}, "mean_difference": 0.674, "mean_absolute_difference_as_percent_of_the_mean_size": 107.0, "mean_absolute_difference_in_changes_between_members_as_percent_of_their_mean_size": 51.8}}}]}